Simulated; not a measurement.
{"formula": "CdP4", "space_group": "P2_1/c", "property": "infrared spectrum", "method": {"name": "r²SCAN, from the harmonic vibrations at Γ and the Born charges", "program": "dft", "known_error": "In our tests of r²SCAN on 200 measured infrared and Raman lines of 41 crystals, half of the frequencies were within 1.6% and nine in ten within 7%, soft ones worst, but no intensity was compared with a measurement."}, "notes": ["By symmetry, the optical modes are 6Ag + 6Bg, seen in Raman spectra alone; and 8Au + 7Bu, seen in infrared spectra alone.", "Only a few kinds of bond are examined in naming a mode's motion, so it may also stretch others.", "The lines are at their harmonic, transverse frequencies. Stability away from Γ wasn't calculated. Intensities are areas, averaged over directions and for a mole of the formula as it's written. A relative one has the largest as 100, and is null where symmetry forbids the line. Brackets give the direction of the field that is absorbed. Only the main shares of the kinetic energy are given."], "values": {"infrared_active_lines": 15, "strongest_line_cm-1": 135, "its_intensity_km_per_mol": 138, "total_intensity_km_per_mol": 650, "highest_polar_longitudinal_frequency_cm-1": 462, "lines": [{"frequency_cm-1": 33, "symmetry": "Au (∥ b)", "relative_intensity": 13, "raman_active": false, "kinetic_energy": "Cd 89%"}, {"frequency_cm-1": 40, "symmetry": "Bu (⊥ b)", "relative_intensity": 26, "raman_active": false, "kinetic_energy": "Cd 87%"}, {"frequency_cm-1": 79, "symmetry": "Au (∥ b)", "relative_intensity": 27, "raman_active": false, "kinetic_energy": "Cd 71%, P 29%"}, {"frequency_cm-1": 88, "symmetry": "Bu (⊥ b)", "relative_intensity": 50, "raman_active": false, "kinetic_energy": "P 54%, Cd 46%"}, {"frequency_cm-1": 102, "symmetry": "Au (∥ b)", "relative_intensity": 7, "raman_active": false, "kinetic_energy": "Cd 75%, P 25%"}, {"frequency_cm-1": 135, "symmetry": "Bu (⊥ b)", "relative_intensity": 100, "raman_active": false, "kinetic_energy": "Cd 60%, P 40%"}, {"frequency_cm-1": 148, "symmetry": "Ag", "relative_intensity": null, "raman_active": true, "kinetic_energy": "P 100%"}, {"frequency_cm-1": 152, "symmetry": "Bg", "relative_intensity": null, "raman_active": true, "kinetic_energy": "P 100%"}, {"frequency_cm-1": 162, "symmetry": "Au (∥ b)", "relative_intensity": 3, "raman_active": false, "kinetic_energy": "P 100%"}, {"frequency_cm-1": 208, "symmetry": "Ag", "relative_intensity": null, "raman_active": true, "kinetic_energy": "P 100%"}, {"frequency_cm-1": 244, "symmetry": "Bg", "relative_intensity": null, "raman_active": true, "kinetic_energy": "P 100%"}, {"frequency_cm-1": 246, "symmetry": "Bu (⊥ b)", "relative_intensity": 23, "raman_active": false, "kinetic_energy": "P 97%"}, {"frequency_cm-1": 248, "symmetry": "Au (∥ b)", "relative_intensity": 12, "raman_active": false, "kinetic_energy": "P 90%"}, {"frequency_cm-1": 266, "symmetry": "Ag", "relative_intensity": null, "raman_active": true, "kinetic_energy": "P 100%"}, {"frequency_cm-1": 269, "symmetry": "Au (∥ b)", "relative_intensity": 27, "raman_active": false, "kinetic_energy": "P 93%"}, {"frequency_cm-1": 283, "symmetry": "Bu (⊥ b)", "relative_intensity": 63, "raman_active": false, "kinetic_energy": "P 91%"}, {"frequency_cm-1": 285, "symmetry": "Bg", "relative_intensity": null, "raman_active": true, "kinetic_energy": "P 100%"}, {"frequency_cm-1": 386, "symmetry": "Ag", "relative_intensity": null, "raman_active": true, "kinetic_energy": "P 100%", "motion": "stretches P–P"}, {"frequency_cm-1": 394, "symmetry": "Au (∥ b)", "relative_intensity": 0, "raman_active": false, "kinetic_energy": "P 100%", "motion": "stretches P–P"}, {"frequency_cm-1": 406, "symmetry": "Ag", "relative_intensity": null, "raman_active": true, "kinetic_energy": "P 100%", "motion": "stretches P–P"}, {"frequency_cm-1": 412, "symmetry": "Bg", "relative_intensity": null, "raman_active": true, "kinetic_energy": "P 100%", "motion": "stretches P–P"}, {"frequency_cm-1": 441, "symmetry": "Bg", "relative_intensity": null, "raman_active": true, "kinetic_energy": "P 100%", "motion": "stretches P–P"}, {"frequency_cm-1": 444, "symmetry": "Bu (⊥ b)", "relative_intensity": 63, "raman_active": false, "kinetic_energy": "P 100%", "motion": "stretches P–P"}, {"frequency_cm-1": 459, "symmetry": "Au (∥ b)", "relative_intensity": 40, "raman_active": false, "kinetic_energy": "P 100%", "motion": "stretches P–P"}, {"frequency_cm-1": 461, "symmetry": "Bu (⊥ b)", "relative_intensity": 15, "raman_active": false, "kinetic_energy": "P 100%", "motion": "stretches P–P"}, {"frequency_cm-1": 469, "symmetry": "Ag", "relative_intensity": null, "raman_active": true, "kinetic_energy": "P 100%", "motion": "stretches P–P"}, {"frequency_cm-1": 479, "symmetry": "Bg", "relative_intensity": null, "raman_active": true, "kinetic_energy": "P 100%", "motion": "stretches P–P"}]}, "structure": {"cell": {"a": 5.289, "b": 5.176, "c": 7.66, "beta": 99.41}, "sites": [["Cd", "2a", 0, 0, 0], ["P", "4e", 0.2623, 0.2104, 0.7519], ["P", "4e", 0.3995, 0.602, 0.1003]], "relaxed_in": "r²SCAN", "starting_structure": "a measured one from the Crystallography Open Database"}, "ground_state": {"method": "r²SCAN", "program": "dft", "energy_above_hull_meV_per_atom": 0, "magnetic_order": "none"}, "notes_on_the_results": {"notes": ["The Born charges, as means over directions and each element's atoms, are 2.82 for Cd and −0.70 for P. A line's dipole needn't follow from the mean Born charges, since their principal values run from 2.26 to 3.39 for Cd and from −1.72 to 0.55 for P.", "The remaining notes are on the crystal's structure and ground state.", "At its size, the gap in r²SCAN is typically 20 to 40% too narrow, by our tests, and can be under half the real one."]}, "run_times": {"this_property": ["r²SCAN DFPT Γ-point phonons, permittivity and Born charges with their ground state (10 atoms, 120 k-points, 486-point k-mesh for the density and further k-points of its own for the field's response): 78 s on 16 vCPUs (AMD EPYC).", "r²SCAN DFPT Γ-point phonons with their ground state (10 atoms, 420 k-points): 64 s on 16 vCPUs (AMD EPYC).", "Together these used 38 vCPU-minutes."]}}